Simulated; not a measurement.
{"formula": "Cu3Au", "space_group": "Pm-3m", "property": "relaxed structure and ground state", "method": {"name": "r²SCAN0", "program": "dft", "in_general": "The crystal is relaxed with density functional theory in a plane-wave PAW code, using r²SCAN0, a hybrid of r²SCAN with a quarter of exact exchange, with spin. DFT starts from a learned potential's guess (PET-MAD or PET-OMat) where that lies near the starting structure, and from the starting structure too where the guess goes far. A few collinear magnetic orders are tried wherever a moment survives, and the relaxation keeps the starting symmetry unless such an order lowers it. All this is at 0 K, for perfectly ordered crystals, without zero-point energy, spin–orbit coupling, a Hubbard U or long-range dispersion forces. Here r²SCAN relaxes each crystal first and searches its magnetic orders. r²SCAN0 then relaxes it again on a coarser k-mesh, and its energy is corrected to the usual mesh by the change that r²SCAN shows between the two. In HSE06, where we tested it, that leaves an error of about 2 meV per atom in an insulator, and up to 20 in a metal. Where both functionals give a crystal no moments and a gap of over 0.15 eV, and r²SCAN shows that the coarser mesh displaces its structure, that is corrected in the same way.", "caveats": ["It also exists as a random alloy. This is the ordered form, which has the same cubic axes."]}, "notes": ["r²SCAN0 began from r²SCAN's result, and ran on a coarser k-mesh. Its energy is corrected to the usual mesh by the change that r²SCAN shows between the two, which in a metal leaves it uncertain by 5 to 20 meV per atom."], "structure": {"cell": {"a": 3.743}, "sites": [["Cu", "3c", 0, 0.5, 0.5], ["Au", "1a", 0, 0, 0]], "relaxed_in": "r²SCAN0", "starting_structure": "a measured one from the Crystallography Open Database", "before_relaxation": {"space_group": "Pm-3m", "cell": {"a": 3.74}, "sites": [["Cu", "3c", 0, 0.5, 0.5], ["Au", "1a", 0, 0, 0]]}}, "values": {"volume_Å3_per_atom": 13.11, "density_g_per_cm3": 12.27, "formation_energy_eV_per_atom": -0.076, "band_gap_eV": 0.0, "magnetic_order": "none"}, "measured": ["Measured at an unlisted temperature: a = 3.740 Å (Crystal Structures, page 89, 1973; COD 9013496). The relaxed volume is 0.2% larger."], "notes_on_the_results": {"notes": ["Relaxed Cu₃Au: space group Pm-3m, 4 atoms in the primitive cell, 13.11 Å³ per atom, 12.27 g/cm³", "Neighbours: Cu has 8 Cu at 2.65 Å and 4 Au at 2.65 Å [cuboctahedron]. Au has 12 Cu at 2.65 Å [cuboctahedron]. The shortest Au–Au distance is 3.74 Å.", "Formation energy: −0.076 eV per atom, from fcc Cu (space group Fm-3m) and fcc Au (space group Fm-3m).", "Magnetism: no moments. No lower state with moments came from a search in r²SCAN.", "r²SCAN had relaxed the crystal to 13.02 Å³ per atom.", "Band gap (r²SCAN0): none, so it is a metal."]}, "run_times": {"this_calculation": ["r²SCAN single point, 6 runs (4 atoms): from 4 s (686 k-points, light settings) to 7 s (4,000 k-points) on 4 vCPUs (AMD EPYC), summing to 31 s.", "r²SCAN relaxation, 2 runs (4 atoms): 6 s (686 k-points, 5 steps) and 12 s (4,394 k-points, 4 steps) on 4 vCPUs (AMD EPYC).", "r²SCAN0 relaxation (4 atoms, 500 k-points, 4 steps): 90 s on 16 vCPUs (Intel Xeon).", "Together these used 27 vCPU-minutes."]}}